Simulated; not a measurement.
{"formula": "BeCdSn2As4", "space_group": "I-4", "property": "electric field gradients and quadrupole couplings", "method": {"name": "r²SCAN+rVV10", "program": "dft", "known_error": "In our tests on 74 crystals, 83 quadrupole couplings of various elements lay typically 10% from the measured ones, and within 25% four times in five, though small ones can be far off."}, "notes": ["The gradients are for atoms at rest. Vzz is the tensor's principal value of largest size. A coupling is the size of eQVzz/h, for the isotope's tabulated quadrupole moment Q (Stone, IAEA, INDC(NDS)-0833, 2021). A site's number counts its element's sites in the structure's order.", "Spin–orbit coupling is left out, which can move the gradients at and beside Sn. In our tests it moved some heavy elements' by next to nothing, and Bi's in Bi₂Se₃ by over half.", "The remaining notes are on the crystal's structure and ground state.", "With spin–orbit coupling a gap in r²SCAN+rVV10 is usually too narrow, so it needn't be nearer the real one than the gap without."], "caution": "The crystal's structure or ground state is in some doubt; see the notes after the results.", "values": {"sites": {"Be": {"Vzz_1e21_V_per_m2": 0.015, "asymmetry": 0.0, "isotope": "9Be", "quadrupole_coupling_size_MHz": 0.02, "highest_NQR_line_MHz": 0.01}, "Cd": {"Vzz_1e21_V_per_m2": -2.11, "asymmetry": 0.0}, "Sn1": {"Vzz_1e21_V_per_m2": 4.39, "asymmetry": 0.0}, "Sn2": {"Vzz_1e21_V_per_m2": -2.79, "asymmetry": 0.0}, "As": {"Vzz_1e21_V_per_m2": -17.0, "asymmetry": 0.69, "Vzz_axis": "at 41° to its shortest bond (to Be)", "isotope": "75As", "quadrupole_coupling_size_MHz": 128, "highest_NQR_line_MHz": 68.9}}}, "structure": {"cell": {"a": 5.817, "c": 11.733}, "sites": [["Be", "2a", 0, 0, 0], ["Cd", "2c", 0, 0.5, 0.25], ["Sn", "2b", 0, 0, 0.5], ["Sn", "2d", 0, 0.5, 0.75], ["As", "8g", 0.2238, 0.2248, 0.8854]], "relaxed_in": "r²SCAN+rVV10", "starting_structure": "a calculated one from the Open Quantum Materials Database"}, "ground_state": {"method": "r²SCAN+rVV10", "program": "dft", "energy_above_hull_meV_per_atom": 22, "magnetic_order": "none"}, "notes_on_the_results": {"notes": ["By Löwdin's projections, As's p orbital along the axis of Vzz holds 1.50 electrons, and the two across it 1.16 each on average. These counts move charge from anions to cations, so they compare only between sites with like neighbours, and to about 0.03 electron. In our tests such counts followed large changes of a gradient, but not always those of about 10%.", "The remaining notes are on the crystal's structure and ground state.", "In r²SCAN+rVV10, a gap as narrow as this crystal's is often half the real one, or less."]}, "run_times": {"this_property": ["r²SCAN+rVV10 single point with electric field gradients (8 atoms, 200 k-points): 24 s on 4 vCPUs (AMD EPYC).", "r²SCAN+rVV10 single point (8 atoms, 200 k-points): 21 s on 4 vCPUs (AMD EPYC).", "Together these used 3.0 vCPU-minutes."]}}